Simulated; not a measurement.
{"series": "Core levels after adsorption of trimethylsilyl compounds, Me3SiX, on bare Ru(0001)", "what_changes": "the group X", "about": "These values are gathered from the members' own records, and the series may have further members that aren't given here. A pair of members is compared in the methods that have both. The methods disagree on it if two put it in opposite orders, each by more than any stated margin, and it's otherwise too close to tell if one is within that margin. Signs are counted likewise. A percentage is null where the mean size is within the margin. Agreement between methods doesn't show that they're right.", "quantities": [{"quantity": "Si 2p3/2 binding energy from the Fermi level, in eV", "methods_and_checks": ["Plane-wave PAW DFT in VASP 6.6.1, as the difference of total energies with and without a core hole, corrected on a surface for the hole's periodic images. Each functional takes the same structure, which r²SCAN+rVV10 in our DFT code relaxed, mostly from a learned potential's proposal. Each element's binding energies are tied to one measured line, so the functionals' agreement on their size shows little, and it's their changes between members that test them. The runs have a frozen core, and on our test molecules r²SCAN's 2p shifts of Al, Si, P and S were on average 6 to 7% larger than all-electron PySCF's, by up to 0.6 eV, and some metals' were off by as large a share or more. A small shift whose initial- and final-state parts nearly cancel can be off by a larger one. A member with unlike atoms of an element gives the sort that its note names. Unless the quantity names an element, that atom can be of another element from one member to the next, as the one that binds comes first. Outside metals each face has its own zero, its vacuum level, so a change of binding energy between faces includes that of their potentials, and spectra wouldn't show it as it stands. Members can differ in their site and coverage, and their own records have the known errors."], "members": [{"member": "SiHMe3", "note": "2p3/2 of Si in SiHMe3, bonded to H and 3 C; its sort is unchecked against measurements", "r²SCAN": 100.15, "RPBE": 100.16, "PBEsol": 100.02}, {"member": "SiMe3F", "note": "2p3/2 of Si in SiMe3F, bonded to F and 3 C; its own record has a doubt; its sort is unchecked against measurements. With a hole in every cell the work function is under 2 eV, so the species probably draws too many electrons.", "r²SCAN": 101.56, "RPBE": 101.48, "PBEsol": 101.31}, {"member": "SiMe3Cl", "note": "2p3/2 of Si in SiMe3Cl, bonded to 3 C and Cl; its sort is unchecked against measurements", "r²SCAN": 101.3, "RPBE": 101.2, "PBEsol": 101.11}, {"member": "SiMe3(OH)", "note": "2p3/2 of Si in SiMe3(OH), bonded to O and 3 C; its own record has a doubt; its sort is unchecked against measurements. With a hole in every cell the work function is under 2 eV, so the species probably draws too many electrons.", "r²SCAN": 101.25, "RPBE": 101.2, "PBEsol": 101.06}, {"member": "SiMe3(OMe)", "note": "2p3/2 of Si in SiMe3(OMe), bonded to O and 3 C; its own record has a doubt; its sort is unchecked against measurements. With a hole in every cell the work function is under 2 eV, so the species probably draws too many electrons.", "r²SCAN": 101.35, "RPBE": 101.28, "PBEsol": 101.16}, {"member": "SiMe3(OEt)", "note": "2p3/2 of Si in SiMe3(OEt), bonded to O and 3 C; its own record has a doubt; its sort is unchecked against measurements. With a hole in every cell the work function is under 2 eV, so the species probably draws too many electrons.", "r²SCAN": 101.35, "RPBE": 101.28, "PBEsol": 101.17}, {"member": "SiMe3(NMe2)", "note": "2p3/2 of Si in SiMe3(NMe2), bonded to N and 3 C; its own record has a doubt; its sort is unchecked against measurements. With a hole in every cell the work function is under 2 eV, so the species probably draws too many electrons.", "r²SCAN": 101.15, "RPBE": 101.09, "PBEsol": 100.99}, {"member": "SiMe3(NEt2)", "note": "2p3/2 of Si in SiMe3(NEt2), bonded to N and 3 C; its own record has a doubt; its sort is unchecked against measurements. With a hole in every cell the work function is under 2 eV, so the species probably draws too many electrons.", "r²SCAN": 101.13, "RPBE": 101.07, "PBEsol": 100.98}, {"member": "SiMe3(NC4H8)", "note": "2p3/2 of Si in SiMe3(NC4H8), bonded to N and 3 C; its own record has a doubt; its sort is unchecked against measurements. With a hole in every cell the work function is under 2 eV, so the species probably draws too many electrons.", "r²SCAN": 101.11, "RPBE": 101.05, "PBEsol": 100.96}, {"member": "SiMe3(NHSiMe3)", "note": "2p3/2 of Si in SiMe3(NHSiMe3), bonded to N and 3 C; its sort is unchecked against measurements", "r²SCAN": 100.56, "RPBE": 100.52, "PBEsol": 100.41}], "agreement": {"margin": 0.1, "all methods": {"on_each_member's_sign": {"agree": 10, "disagree": 0}, "on_each_pair's_order": {"agree": 33, "disagree": 0, "too_close_to_tell": 12}}, "RPBE against r²SCAN": {"on_each_member's_sign": {"agree": 10, "disagree": 0}, "on_each_pair's_order": {"agree": 35, "disagree": 0, "too_close_to_tell": 10}, "mean_difference": -0.058, "mean_absolute_difference_as_percent_of_the_mean_size": 0.1, "mean_absolute_difference_in_changes_between_members_as_percent_of_their_mean_size": 7.0}, "PBEsol against r²SCAN": {"on_each_member's_sign": {"agree": 10, "disagree": 0}, "on_each_pair's_order": {"agree": 33, "disagree": 0, "too_close_to_tell": 12}, "mean_difference": -0.174, "mean_absolute_difference_as_percent_of_the_mean_size": 0.2, "mean_absolute_difference_in_changes_between_members_as_percent_of_their_mean_size": 8.5}}}, {"quantity": "shift of the named atom's line from the free molecule's, in eV", "methods_and_checks": ["Plane-wave PAW DFT in VASP 6.6.1, as the difference of total energies with and without a core hole, corrected on a surface for the hole's periodic images. Each functional takes the same structure, which r²SCAN+rVV10 in our DFT code relaxed, mostly from a learned potential's proposal. Each element's binding energies are tied to one measured line, so the functionals' agreement on their size shows little, and it's their changes between members that test them. The runs have a frozen core, and on our test molecules r²SCAN's 2p shifts of Al, Si, P and S were on average 6 to 7% larger than all-electron PySCF's, by up to 0.6 eV, and some metals' were off by as large a share or more. A small shift whose initial- and final-state parts nearly cancel can be off by a larger one. A member with unlike atoms of an element gives the sort that its note names. Unless the quantity names an element, that atom can be of another element from one member to the next, as the one that binds comes first. Outside metals each face has its own zero, its vacuum level, so a change of binding energy between faces includes that of their potentials, and spectra wouldn't show it as it stands. Members can differ in their site and coverage, and their own records have the known errors."], "members": [{"member": "SiHMe3", "note": "2p3/2 of Si in SiHMe3, bonded to H and 3 C; counted from free SiHMe3's Si bonded to H and 3 C; its sort is unchecked against measurements", "r²SCAN": -0.77, "RPBE": -0.9, "PBEsol": -0.8}, {"member": "SiMe3F", "note": "2p3/2 of Si in SiMe3F, bonded to F and 3 C; counted from free SiMe3F's Si bonded to F and 3 C; its own record has a doubt; its sort is unchecked against measurements. With a hole in every cell the work function is under 2 eV, so the species probably draws too many electrons.", "r²SCAN": -0.44, "RPBE": -0.6, "PBEsol": -0.53}, {"member": "SiMe3Cl", "note": "2p3/2 of Si in SiMe3Cl, bonded to 3 C and Cl; counted from free SiMe3Cl's Si bonded to 3 C and Cl; its sort is unchecked against measurements", "r²SCAN": -0.56, "RPBE": -0.74, "PBEsol": -0.61}, {"member": "SiMe3(OH)", "note": "2p3/2 of Si in SiMe3(OH), bonded to O and 3 C; counted from free SiMe3(OH)'s Si bonded to O and 3 C; its own record has a doubt; its sort is unchecked against measurements. With a hole in every cell the work function is under 2 eV, so the species probably draws too many electrons.", "r²SCAN": -0.17, "RPBE": -0.32, "PBEsol": -0.23}, {"member": "SiMe3(OMe)", "note": "2p3/2 of Si in SiMe3(OMe), bonded to O and 3 C; counted from free SiMe3(OMe)'s Si bonded to O and 3 C; its own record has a doubt; its sort is unchecked against measurements. With a hole in every cell the work function is under 2 eV, so the species probably draws too many electrons.", "r²SCAN": 0.09, "RPBE": -0.08, "PBEsol": 0.03}, {"member": "SiMe3(OEt)", "note": "2p3/2 of Si in SiMe3(OEt), bonded to O and 3 C; counted from free SiMe3(OEt)'s Si bonded to O and 3 C; its own record has a doubt; its sort is unchecked against measurements. With a hole in every cell the work function is under 2 eV, so the species probably draws too many electrons.", "r²SCAN": 0.16, "RPBE": 0.0, "PBEsol": 0.11}, {"member": "SiMe3(NMe2)", "note": "2p3/2 of Si in SiMe3(NMe2), bonded to N and 3 C; counted from free SiMe3(NMe2)'s Si bonded to N and 3 C; its own record has a doubt; its sort is unchecked against measurements. With a hole in every cell the work function is under 2 eV, so the species probably draws too many electrons.", "r²SCAN": 0.34, "RPBE": 0.17, "PBEsol": 0.31}, {"member": "SiMe3(NEt2)", "note": "2p3/2 of Si in SiMe3(NEt2), bonded to N and 3 C; counted from free SiMe3(NEt2)'s Si bonded to N and 3 C; its own record has a doubt; its sort is unchecked against measurements. With a hole in every cell the work function is under 2 eV, so the species probably draws too many electrons.", "r²SCAN": 0.42, "RPBE": 0.25, "PBEsol": 0.39}, {"member": "SiMe3(NC4H8)", "note": "2p3/2 of Si in SiMe3(NC4H8), bonded to N and 3 C; counted from free SiMe3(NC4H8)'s Si bonded to N and 3 C; its own record has a doubt; its sort is unchecked against measurements. With a hole in every cell the work function is under 2 eV, so the species probably draws too many electrons.", "r²SCAN": 0.46, "RPBE": 0.29, "PBEsol": 0.43}, {"member": "SiMe3(NHSiMe3)", "note": "2p3/2 of Si in SiMe3(NHSiMe3), bonded to N and 3 C; counted from free SiMe3(NHSiMe3)'s Si bonded to N and 3 C; its sort is unchecked against measurements", "r²SCAN": -0.29, "RPBE": -0.41, "PBEsol": -0.3}], "agreement": {"margin": 0.1, "all methods": {"on_each_member's_sign": {"agree": 8, "disagree": 0, "too_close_to_tell": 2}, "on_each_pair's_order": {"agree": 40, "disagree": 0, "too_close_to_tell": 5}}, "RPBE against r²SCAN": {"on_each_member's_sign": {"agree": 8, "disagree": 0, "too_close_to_tell": 2}, "on_each_pair's_order": {"agree": 41, "disagree": 0, "too_close_to_tell": 4}, "mean_difference": -0.158, "mean_absolute_difference_as_percent_of_the_mean_size": 42.7, "mean_absolute_difference_in_changes_between_members_as_percent_of_their_mean_size": 4.1}, "PBEsol against r²SCAN": {"on_each_member's_sign": {"agree": 9, "disagree": 0, "too_close_to_tell": 1}, "on_each_pair's_order": {"agree": 40, "disagree": 0, "too_close_to_tell": 5}, "mean_difference": -0.044, "mean_absolute_difference_as_percent_of_the_mean_size": 11.9, "mean_absolute_difference_in_changes_between_members_as_percent_of_their_mean_size": 4.9}}}, {"quantity": "C 1s binding energy from the Fermi level, in eV", "methods_and_checks": ["Plane-wave PAW DFT in VASP 6.6.1, as the difference of total energies with and without a core hole, corrected on a surface for the hole's periodic images. Each functional takes the same structure, which r²SCAN+rVV10 in our DFT code relaxed, mostly from a learned potential's proposal. Each element's binding energies are tied to one measured line, so the functionals' agreement on their size shows little, and it's their changes between members that test them. The runs have a frozen core, and on our test molecules r²SCAN's 2p shifts of Al, Si, P and S were on average 6 to 7% larger than all-electron PySCF's, by up to 0.6 eV, and some metals' were off by as large a share or more. A small shift whose initial- and final-state parts nearly cancel can be off by a larger one. A member with unlike atoms of an element gives the sort that its note names. Unless the quantity names an element, that atom can be of another element from one member to the next, as the one that binds comes first. Outside metals each face has its own zero, its vacuum level, so a change of binding energy between faces includes that of their potentials, and spectra wouldn't show it as it stands. Members can differ in their site and coverage, and their own records have the known errors."], "members": [{"member": "SiHMe3", "note": "1s of C in SiHMe3, bonded to 3 H and Si; the mean of 2 at 283.94 and 1 at 283.50 in r²SCAN; its sort is unchecked against measurements", "r²SCAN": 283.79, "RPBE": 283.84, "PBEsol": 283.72}, {"member": "SiMe3F", "note": "1s of C in SiMe3F, bonded to 3 H and Si; its sort is unchecked against measurements", "r²SCAN": 284.1, "RPBE": 284.13, "PBEsol": 283.98}, {"member": "SiMe3Cl", "note": "1s of C in SiMe3Cl, bonded to 3 H and Si; its sort is unchecked against measurements", "r²SCAN": 284.23, "RPBE": 284.25, "PBEsol": 284.13}, {"member": "SiMe3(OH)", "note": "1s of C in SiMe3(OH), bonded to 3 H and Si; its sort is unchecked against measurements", "r²SCAN": 284.01, "RPBE": 284.05, "PBEsol": 283.92}, {"member": "SiMe3(OMe)", "note": "1s of C in SiMe3(OMe), bonded to 3 H and Si; its own record has a doubt; its sort is unchecked against measurements. With a hole in every cell the work function is under 2 eV, so the species probably draws too many electrons.", "r²SCAN": 285.16, "RPBE": 285.09, "PBEsol": 285.01}, {"member": "SiMe3(OEt)", "note": "1s of C in SiMe3(OEt), bonded to 3 H and Si; its own record has a doubt; its sort is unchecked against measurements. With a hole in every cell the work function is under 2 eV, so the species probably draws too many electrons.", "r²SCAN": 285.17, "RPBE": 285.1, "PBEsol": 285.02}, {"member": "SiMe3(NMe2)", "note": "1s of C in SiMe3(NMe2), bonded to 3 H and N; its sort is unchecked against measurements", "r²SCAN": 285.54, "RPBE": 285.47, "PBEsol": 285.38}, {"member": "SiMe3(NEt2)", "note": "1s of C in SiMe3(NEt2), bonded to 2 H, N and C; its sort is unchecked against measurements", "r²SCAN": 285.75, "RPBE": 285.67, "PBEsol": 285.63}, {"member": "SiMe3(NC4H8)", "note": "1s of C in SiMe3(NC4H8), bonded to 2 H, N and C; its sort is unchecked against measurements", "r²SCAN": 285.59, "RPBE": 285.53, "PBEsol": 285.49}, {"member": "SiMe3(NHSiMe3)", "note": "1s of C in SiMe3(NHSiMe3), bonded to 3 H and Si; its own record has a doubt; its sort is unchecked against measurements. With a hole in every cell the work function is under 2 eV, so the species probably draws too many electrons.", "r²SCAN": 284.64, "RPBE": 284.63, "PBEsol": 284.53}], "agreement": {"margin": 0.1, "all methods": {"on_each_member's_sign": {"agree": 10, "disagree": 0}, "on_each_pair's_order": {"agree": 42, "disagree": 0, "too_close_to_tell": 3}}, "RPBE against r²SCAN": {"on_each_member's_sign": {"agree": 10, "disagree": 0}, "on_each_pair's_order": {"agree": 42, "disagree": 0, "too_close_to_tell": 3}, "mean_difference": -0.022, "mean_absolute_difference_as_percent_of_the_mean_size": 0.0, "mean_absolute_difference_in_changes_between_members_as_percent_of_their_mean_size": 7.0}, "PBEsol against r²SCAN": {"on_each_member's_sign": {"agree": 10, "disagree": 0}, "on_each_pair's_order": {"agree": 42, "disagree": 0, "too_close_to_tell": 3}, "mean_difference": -0.117, "mean_absolute_difference_as_percent_of_the_mean_size": 0.0, "mean_absolute_difference_in_changes_between_members_as_percent_of_their_mean_size": 4.0}}}, {"quantity": "shift from the substrate's own line, of a surface atom that the species has changed, in eV", "methods_and_checks": ["Plane-wave PAW DFT in VASP 6.6.1, as the difference of total energies with and without a core hole, corrected on a surface for the hole's periodic images. Each functional takes the same structure, which r²SCAN+rVV10 in our DFT code relaxed, mostly from a learned potential's proposal. Each element's binding energies are tied to one measured line, so the functionals' agreement on their size shows little, and it's their changes between members that test them. The runs have a frozen core, and on our test molecules r²SCAN's 2p shifts of Al, Si, P and S were on average 6 to 7% larger than all-electron PySCF's, by up to 0.6 eV, and some metals' were off by as large a share or more. A small shift whose initial- and final-state parts nearly cancel can be off by a larger one. A member with unlike atoms of an element gives the sort that its note names. Unless the quantity names an element, that atom can be of another element from one member to the next, as the one that binds comes first. Outside metals each face has its own zero, its vacuum level, so a change of binding energy between faces includes that of their potentials, and spectra wouldn't show it as it stands. Members can differ in their site and coverage, and their own records have the known errors."], "members": [{"member": "SiHMe3", "note": "3d5/2 of surface Ru bonded to H and 9 Ru; its sort is unchecked against measurements", "r²SCAN": -0.31, "RPBE": -0.31, "PBEsol": -0.27}, {"member": "SiMe3F", "note": "3d5/2 of surface Ru bonded to 9 Ru, and to F of the species; its sort is unchecked against measurements", "r²SCAN": -0.26, "RPBE": -0.27, "PBEsol": -0.23}, {"member": "SiMe3Cl", "note": "3d5/2 of surface Ru bonded to 9 Ru, and to Cl of the species; its sort is unchecked against measurements", "r²SCAN": -0.28, "RPBE": -0.27, "PBEsol": -0.23}, {"member": "SiMe3(OH)", "note": "3d5/2 of surface Ru bonded to 9 Ru, and to O of the species; its sort is unchecked against measurements", "r²SCAN": -0.16, "RPBE": -0.17, "PBEsol": -0.13}, {"member": "SiMe3(OMe)", "note": "3d5/2 of surface Ru bonded to 9 Ru, and to O of the species; its sort is unchecked against measurements", "r²SCAN": -0.23, "RPBE": -0.24, "PBEsol": -0.2}, {"member": "SiMe3(OEt)", "note": "3d5/2 of surface Ru bonded to 9 Ru, and to O of the species; its sort is unchecked against measurements", "r²SCAN": -0.25, "RPBE": -0.25, "PBEsol": -0.21}, {"member": "SiMe3(NMe2)", "note": "3d5/2 of surface Ru bonded to 9 Ru, and to N of the species; its sort is unchecked against measurements", "r²SCAN": -0.25, "RPBE": -0.24, "PBEsol": -0.2}, {"member": "SiMe3(NEt2)", "note": "3d5/2 of surface Ru bonded to 9 Ru, and to N of the species; its sort is unchecked against measurements", "r²SCAN": -0.29, "RPBE": -0.28, "PBEsol": -0.24}, {"member": "SiMe3(NC4H8)", "note": "3d5/2 of surface Ru bonded to 9 Ru, and to N of the species; its sort is unchecked against measurements", "r²SCAN": -0.25, "RPBE": -0.25, "PBEsol": -0.21}, {"member": "SiMe3(NHSiMe3)", "note": "3d5/2 of surface Ru bonded to H and 9 Ru; its sort is unchecked against measurements", "r²SCAN": -0.3, "RPBE": -0.3, "PBEsol": -0.26}], "agreement": {"margin": 0.1, "all methods": {"on_each_member's_sign": {"agree": 10, "disagree": 0}, "on_each_pair's_order": {"agree": 3, "disagree": 0, "too_close_to_tell": 42}}, "RPBE against r²SCAN": {"on_each_member's_sign": {"agree": 10, "disagree": 0}, "on_each_pair's_order": {"agree": 3, "disagree": 0, "too_close_to_tell": 42}, "mean_difference": 0.0, "mean_absolute_difference_as_percent_of_the_mean_size": 2.3, "mean_absolute_difference_in_changes_between_members_as_percent_of_their_mean_size": null}, "PBEsol against r²SCAN": {"on_each_member's_sign": {"agree": 10, "disagree": 0}, "on_each_pair's_order": {"agree": 3, "disagree": 0, "too_close_to_tell": 42}, "mean_difference": 0.04, "mean_absolute_difference_as_percent_of_the_mean_size": 15.5, "mean_absolute_difference_in_changes_between_members_as_percent_of_their_mean_size": null}}}, {"quantity": "O 1s binding energy from the Fermi level, in eV", "methods_and_checks": ["Plane-wave PAW DFT in VASP 6.6.1, as the difference of total energies with and without a core hole, corrected on a surface for the hole's periodic images. Each functional takes the same structure, which r²SCAN+rVV10 in our DFT code relaxed, mostly from a learned potential's proposal. Each element's binding energies are tied to one measured line, so the functionals' agreement on their size shows little, and it's their changes between members that test them. The runs have a frozen core, and on our test molecules r²SCAN's 2p shifts of Al, Si, P and S were on average 6 to 7% larger than all-electron PySCF's, by up to 0.6 eV, and some metals' were off by as large a share or more. A small shift whose initial- and final-state parts nearly cancel can be off by a larger one. A member with unlike atoms of an element gives the sort that its note names. Unless the quantity names an element, that atom can be of another element from one member to the next, as the one that binds comes first. Outside metals each face has its own zero, its vacuum level, so a change of binding energy between faces includes that of their potentials, and spectra wouldn't show it as it stands. Members can differ in their site and coverage, and their own records have the known errors."], "members": [{"member": "SiMe3(OH)", "note": "1s of O in SiMe3(OH), bonded to H and Si, and to Ru of the surface; its sort is unchecked against measurements", "r²SCAN": 532.41, "RPBE": 532.33, "PBEsol": 532.34}, {"member": "SiMe3(OMe)", "note": "1s of O in SiMe3(OMe), bonded to C and Si, and to Ru of the surface; its sort is unchecked against measurements", "r²SCAN": 532.56, "RPBE": 532.48, "PBEsol": 532.53}, {"member": "SiMe3(OEt)", "note": "1s of O in SiMe3(OEt), bonded to C and Si, and to Ru of the surface; its sort is unchecked against measurements", "r²SCAN": 532.42, "RPBE": 532.34, "PBEsol": 532.39}], "agreement": {"margin": 0.1, "all methods": {"on_each_member's_sign": {"agree": 3, "disagree": 0}, "on_each_pair's_order": {"agree": 2, "disagree": 0, "too_close_to_tell": 1}}, "RPBE against r²SCAN": {"on_each_member's_sign": {"agree": 3, "disagree": 0}, "on_each_pair's_order": {"agree": 2, "disagree": 0, "too_close_to_tell": 1}, "mean_difference": -0.08, "mean_absolute_difference_as_percent_of_the_mean_size": 0.0, "mean_absolute_difference_in_changes_between_members_as_percent_of_their_mean_size": null}, "PBEsol against r²SCAN": {"on_each_member's_sign": {"agree": 3, "disagree": 0}, "on_each_pair's_order": {"agree": 2, "disagree": 0, "too_close_to_tell": 1}, "mean_difference": -0.0433, "mean_absolute_difference_as_percent_of_the_mean_size": 0.0, "mean_absolute_difference_in_changes_between_members_as_percent_of_their_mean_size": null}}}, {"quantity": "N 1s binding energy from the Fermi level, in eV", "methods_and_checks": ["Plane-wave PAW DFT in VASP 6.6.1, as the difference of total energies with and without a core hole, corrected on a surface for the hole's periodic images. Each functional takes the same structure, which r²SCAN+rVV10 in our DFT code relaxed, mostly from a learned potential's proposal. Each element's binding energies are tied to one measured line, so the functionals' agreement on their size shows little, and it's their changes between members that test them. The runs have a frozen core, and on our test molecules r²SCAN's 2p shifts of Al, Si, P and S were on average 6 to 7% larger than all-electron PySCF's, by up to 0.6 eV, and some metals' were off by as large a share or more. A small shift whose initial- and final-state parts nearly cancel can be off by a larger one. A member with unlike atoms of an element gives the sort that its note names. Unless the quantity names an element, that atom can be of another element from one member to the next, as the one that binds comes first. Outside metals each face has its own zero, its vacuum level, so a change of binding energy between faces includes that of their potentials, and spectra wouldn't show it as it stands. Members can differ in their site and coverage, and their own records have the known errors."], "members": [{"member": "SiMe3(NMe2)", "note": "1s of N in SiMe3(NMe2), bonded to 2 C and Si, and to Ru of the surface; its sort is unchecked against measurements", "r²SCAN": 399.37, "RPBE": 399.36, "PBEsol": 399.43}, {"member": "SiMe3(NEt2)", "note": "1s of N in SiMe3(NEt2), bonded to 2 C and Si, and to Ru of the surface; its sort is unchecked against measurements", "r²SCAN": 399.08, "RPBE": 399.06, "PBEsol": 399.14}, {"member": "SiMe3(NC4H8)", "note": "1s of N in SiMe3(NC4H8), bonded to 2 C and Si, and to Ru of the surface; its sort is unchecked against measurements", "r²SCAN": 399.06, "RPBE": 399.06, "PBEsol": 399.14}, {"member": "SiMe3(NHSiMe3)", "note": "1s of N in SiMe3(NHSiMe3), bonded to H and 2 Si; its sort is unchecked against measurements", "r²SCAN": 397.43, "RPBE": 397.41, "PBEsol": 397.4}], "agreement": {"margin": 0.1, "all methods": {"on_each_member's_sign": {"agree": 4, "disagree": 0}, "on_each_pair's_order": {"agree": 5, "disagree": 0, "too_close_to_tell": 1}}, "RPBE against r²SCAN": {"on_each_member's_sign": {"agree": 4, "disagree": 0}, "on_each_pair's_order": {"agree": 5, "disagree": 0, "too_close_to_tell": 1}, "mean_difference": -0.0125, "mean_absolute_difference_as_percent_of_the_mean_size": 0.0, "mean_absolute_difference_in_changes_between_members_as_percent_of_their_mean_size": 1.2}, "PBEsol against r²SCAN": {"on_each_member's_sign": {"agree": 4, "disagree": 0}, "on_each_pair's_order": {"agree": 5, "disagree": 0, "too_close_to_tell": 1}, "mean_difference": 0.0425, "mean_absolute_difference_as_percent_of_the_mean_size": 0.0, "mean_absolute_difference_in_changes_between_members_as_percent_of_their_mean_size": 5.7}}}]}